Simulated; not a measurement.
{"property": "capture of carriers at a defect's level", "host": "silicon", "formula": "Si", "space_group": "Fd-3m", "defect": "an interstitial B", "symbol": "B_i", "level": "(0/-1)", "series": ["Capture at the levels of B_i in silicon", "Capture at the (0/-1) level of B_i in silicon, alone and with a neighbouring defect", "Capture at the (0/-1) level of interstitials in silicon", "Capture at the (0/-1) level of interstitial B, in several hosts"], "method": "Every value is calculated by DFT, and not measured, in our plane-wave PAW DFT code. Each is under its method's name: the screened hybrid HSE06; DD-r²SCAN, which is r²SCAN with a share of 1/ε∞ = 0.089 of unscreened exact exchange; the middle-range hybrid HISS; or plain r²SCAN, whose gap is too narrow. The cell has 216 sites, on r²SCAN's lattice, with a shifted 2×2×2 k-mesh and smooth cutoffs centred on 300 eV (HSE06, DD-r²SCAN, HISS and r²SCAN). Each charge's start came from a search of many sites, shapes and spins in r²SCAN and HSE06. HSE06 relaxed those starts. To find two states that a downhill path joins, one charge's structure is then given the other charge and relaxed. Each method relaxed both states at those spins, and followed each along the line through the minima, with closed shells kept unpolarised. Lower electronic states were searched for at both minima's structures, and not at the other points. The points take a looser SCF tolerance than the default, which moved a test's energy by under 0.2 meV. Where the carrier leaves its orbital on the defect, the difference of the two curves is extended as a straight line. Levels have Kumagai and Oba's correction (Phys. Rev. B 89, 195205), and count from that method's own band edges. Cross-sections follow Alkauskas, Yan and Van de Walle (Phys. Rev. B 90, 075202), on each method's anharmonic curves. All take HSE06's electron–phonon coupling with the bands within 26 meV of the edge, uncorrected for the cell's charge, and a point charge's Sommerfeld factor at HSE06's harmonic mean mass. That analysis is by our own code. There is no spin–orbit coupling, dispersion term, vibrational entropy or narrowing of the gap by vibrations.", "lab_check": {"result": "This kind missed most of the marks that were set before it was compared with measurements. Only its levels passed. The figures are HSE06's, mostly for Si, Ge and GaN, and no gate oxide or silicon nitride was checked.", "levels": "Passed in HSE06 and DD-r²SCAN, and missed in the other two. 55 of 57 were found, and missed by 0.13 eV on average (10% of the gap), and by up to 0.67. DD-r²SCAN's missed by 0.13, HISS's by 0.18 and r²SCAN's by 0.28. Differences within a host missed by 0.14 eV, which is 90% of their mean size, though those over 0.2 eV had the right sign in 93% of pairs. The only three in oxides (Ga₂O₃ and ZnO) were all about 0.4 eV too shallow (34 to 71% of their depth). HSE06's gaps of GaN and AlN are 8% too narrow, and the other hybrids' 5 to 16% too wide. Oxides' gaps may be further off.", "relaxation_energies": "Missed. 20 were too large by 0.17 eV on average (53% of the measured mean), as an offset and not a factor, and the other hybrids' were larger still. In GaN about 0.07 eV of that comes from how the measured ones are defined. Changes within a host were good to 28%, and those over 0.1 eV had the right sign in 96% of pairs. Ten phonon energies were 37% too low, largely as they leave out the ions beyond the cell.", "light": "Missed. All 16 energies were too low, by 0.45 eV on average (17%; DD-r²SCAN's missed by 12% and HISS's by 11%) and by up to 1.3 in ZnO, though changes over 0.2 eV within a host all had the right sign. Ten widths in GaN were within 11% on average, but their order was unreliable.", "cross_sections": "Missed badly. 30 of 44 got a value. The 16 that release under three times their relaxation energy were off by a median factor of 10, and by up to 10⁵. The other 14 were off by a median factor of about 6,000, and by up to 10¹⁰ or more, nearly all too low, as were all 7 at attractive centres.", "barriers": "Missed. The cross-sections' own had a value for only 11, which missed by 0.02 eV on average, or as much as their size. Of the 16 classical barriers on the curves, 8 were under 0.1 eV, and the rest were 0.12 to 2.3 eV. So a high barrier or a small cross-section here doesn't show that the real capture is slow."}, "known_error": "A random sample, of 69 levels of 25 defects, was repeated in HSE06 in a cell about twice as large, at one k-point. In gaps over 2 eV the levels moved by 0.3% of the gap on average, the relaxation energies by 1.5% of their mean and the barriers by 5% of theirs. In narrower gaps those were 1.3%, 7% and 27%, the last mostly in a few cases. Cross-sections typically moved under twofold, but at worst by over 10⁵ (in Ge). By the later, fuller set of those repeats, about one in nine distances between the minima, and one in seven Huang–Rhys factors, moved by 10% or more. Searching 26 crossings in all coordinates changed their barriers by about 20% of their mean, and lowered 5 by over 0.1 eV. In a small cell, VASP's HSE06 repeated 172 sums of the two relaxation energies to 0.3% of their mean in the wider gaps, and to 0.5% in the narrower. In one more it ended in another electronic state, and was 55% higher. A barrier that rests on an extended curve is rough. Searching 47 defects again, with three times the random moves, found a state that was over 0.1 eV lower at 5 of their 154 stable charges (3%), all in oxides.", "definitions": "Q is the mass-weighted distance along the straight line from the higher charge's minimum (x = 0) to the lower's (x = 1). A charge's relaxation energy is its energy at the other's structure above its own minimum. Its phonon energy is from the cell's curvature along Q about that minimum, and its Huang–Rhys factor counts the phonons in its relaxation. A barrier on the curves is the least classical energy at which the two states meet, with the carrier at its band's edge. Tunnelling or a crossing off the line can make a real activation energy far lower, and a repulsive centre's field adds to it. Marcus's is (released − λ)²/4λ, for the mean relaxation energy λ, where the two are within twofold. A capture is inverted if it releases more than the final charge's relaxation energy. Light's energies are vertical ones, between the level and that band's edge. They're given where they lie in the gap and both charges keep the carrier on the defect, and don't show that it glows. A width is at half height, for a Gaussian. It takes one vibration along the line for all those in the cell, and so is narrower than they would give wherever soft and stiff ones both take part. A cross-section is for direct capture by many phonons alone, into one final structure, and is the coefficient over √(3kT/m), with the density-of-states mass. It leaves out capture through excited or hydrogen-like states, other vibrations, Auger capture and light, so a real one can be far larger. The carrier is taken to be in its band, though many oxides trap holes by themselves. A host's atom between the sites, with an empty site beside it, has sometimes just swung aside by about 1 Å, with its bonds whole. A small v is a vacancy.", "band_gap_eV": {"HSE06": 1.14, "DD-r²SCAN": 1.15, "HISS": 1.42, "r²SCAN": 0.77}, "level_above_valence_band_eV": {"HSE06": 0.79, "DD-r²SCAN": 0.81, "HISS": 1.01, "r²SCAN": 0.59}, "distance_between_the_minima_u½Å": {"HSE06": 2.18, "DD-r²SCAN": 2.09, "HISS": 2.19, "r²SCAN": 2.0}, "longest_move_of_an_atom_Å": {"HSE06": 0.26, "DD-r²SCAN": 0.25, "HISS": 0.26, "r²SCAN": 0.24}, "states": [{"charge": 0, "net_spin_μB": 1, "structure_in_HSE06": "One Si lies between the sites, with 1 B at 1.98 Å and 6 Si at 2.36 to 2.75 Å. One B lies 0.59 Å from a 4-fold site of Si, with 4 Si at 1.98 to 2.13 Å. Those two atoms are 1.98 Å apart.", "relaxation_energy_eV": {"HSE06": 0.25, "DD-r²SCAN": 0.25, "HISS": 0.29, "r²SCAN": 0.21}, "phonon_energy_meV": {"HSE06": 22, "DD-r²SCAN": 22, "HISS": 23, "r²SCAN": 22}, "Huang_Rhys_factor": {"HSE06": 12.0, "DD-r²SCAN": 11.0, "HISS": 13.0, "r²SCAN": 9.9}}, {"charge": -1, "net_spin_μB": 0, "structure_in_HSE06": "One Si lies between the sites, with 1 B at 1.93 Å and 6 Si at 2.30 to 2.84 Å. One B lies 0.67 Å from a 4-fold site of Si, with 4 Si at 1.93 to 2.07 Å. Those two atoms are 1.93 Å apart.", "relaxation_energy_eV": {"HSE06": 0.24, "DD-r²SCAN": 0.22, "HISS": 0.27, "r²SCAN": 0.18}, "phonon_energy_meV": {"HSE06": 21, "DD-r²SCAN": 21, "HISS": 22, "r²SCAN": 21}, "Huang_Rhys_factor": {"HSE06": 11.0, "DD-r²SCAN": 10.0, "HISS": 12.0, "r²SCAN": 9.0}}], "electron_capture": {"reaction": "B_i(0) + e⁻ → B_i(-1)", "centre": "neutral", "energy_released_eV": {"HSE06": 0.35, "DD-r²SCAN": 0.34, "HISS": 0.41, "r²SCAN": 0.18}, "barrier_rests_on_an_extended_curve_in": "HSE06", "barrier_on_the_curves_eV": {"HSE06": 0.01, "DD-r²SCAN": 0.02, "HISS": 0.02, "r²SCAN": 0.0}, "Marcus's_barrier_eV": {"HSE06": 0.01, "DD-r²SCAN": 0.01, "HISS": 0.01, "r²SCAN": 0.0}, "emitted_light_eV": {"HSE06": 0.11, "DD-r²SCAN": 0.12, "HISS": 0.13}, "absorbed_light_that_frees_the_carrier_eV": {"HSE06": 0.6, "DD-r²SCAN": 0.59, "HISS": 0.7, "r²SCAN": 0.4}, "direct_multiphonon_cross_section_at_300_K_cm²": {"HSE06": 1.7e-14, "DD-r²SCAN": 1.5e-14, "HISS": 1.4e-14, "r²SCAN": 2e-14}, "its_range_among_the_hybrids_in_decades": 0.1, "in_HSE06": {"coupling_eV_per_u½Å": 0.023, "coupling_taken_at": "B_i(-1)", "Sommerfeld_factor_at_300_K": 1.0, "coefficient_at_300_K_cm³_per_s": 3.5e-07, "cross_section_cm²": {"150 K": 2.1e-14, "450 K": 1.4e-14}, "its_activation_energy_near_300_K_eV": -0.01}}, "hole_capture": {"reaction": "B_i(-1) + h⁺ → B_i(0)", "centre": "attractive", "energy_released_eV": {"HSE06": 0.79, "DD-r²SCAN": 0.81, "HISS": 1.01, "r²SCAN": 0.59}, "barrier_rests_on_an_extended_curve_in": "HSE06, DD-r²SCAN, HISS and r²SCAN", "barrier_on_the_curves_eV": {"HSE06": 0.38, "DD-r²SCAN": 0.37, "HISS": 0.64, "r²SCAN": 0.18}, "Marcus's_barrier_eV": {"HSE06": 0.3, "DD-r²SCAN": 0.35, "HISS": 0.47, "r²SCAN": 0.19}, "emitted_light_eV": {"HSE06": 0.54, "DD-r²SCAN": 0.56, "HISS": 0.72, "r²SCAN": 0.37}, "its_width_at_0_K_eV": {"HSE06": 0.16, "DD-r²SCAN": 0.16, "HISS": 0.16, "r²SCAN": 0.15}, "absorbed_light_that_frees_the_carrier_eV": {"HSE06": 1.03, "DD-r²SCAN": 1.03, "HISS": 1.29, "r²SCAN": 0.77}, "doubts_on_the_cross_section": "In HSE06 the capture releases over three times its relaxation energy, where one vibration gives far too little, and other routes usually take over. An attractive centre often captures much faster through its hydrogen-like states.", "direct_multiphonon_cross_section_at_300_K_cm²": {"HSE06": 6.4e-19, "DD-r²SCAN": 6.1e-19, "HISS": 9.9e-22, "r²SCAN": 1.2e-16}, "its_range_among_the_hybrids_in_decades": 2.8, "in_HSE06": {"coupling_eV_per_u½Å": 0.007, "coupling_taken_at": "B_i(0)", "Sommerfeld_factor_at_300_K": 6.9, "coefficient_at_300_K_cm³_per_s": 9.9e-12, "cross_section_cm²": {"150 K": 1.1e-20, "450 K": 7.2e-18}, "its_activation_energy_near_300_K_eV": 0.16}}, "agreement_between_methods": {"the_level_lies": {"in the gap's upper half": "HSE06, DD-r²SCAN, HISS and r²SCAN"}, "the_lower_barrier_on_the_curves_is": {"the electron's": "HSE06, DD-r²SCAN, HISS and r²SCAN"}, "the_electron's_capture_is": {"inverted": "HSE06, DD-r²SCAN, HISS and r²SCAN"}, "the_hole's_capture_is": {"inverted": "HSE06, DD-r²SCAN, HISS and r²SCAN"}, "range_of_λ_among_the_hybrids_as_percent_of_its_mean": 19}, "atoms_in_HSE06": {"orbital_that_takes_the_carrier": "By Löwdin's projections at x = 0.5 and one k-point, which can make like atoms differ, it has 29% on B1 (mostly p), 15% on Si5 (mostly p) and 6% on Si1 (mostly p), and 8% on the half of the atoms that is furthest from the defect.", "bonds_and_near_distances_that_change_most_Å_from_0_to_-1": ["Si4–B1 2.133 → 2.070", "Si3–B1 2.132 → 2.070", "Si1–Si5 2.359 → 2.304", "Si1–B1 1.978 → 1.931", "Si1–Si3 2.518 → 2.559", "Si1–Si4 2.518 → 2.559"], "columns": "atom | place at x = 0, in Å from the defect's middle | move to x = 1, in Å | moments at x = 0 and 1, in μB", "nearest_atoms": ["B1 | 0.21 -0.68 -0.68 | -0.07 -0.04 -0.04 | 0.26 0.00", "Si1 | -0.21 0.68 0.68 | 0.25 -0.04 -0.04 | 0.08 0.00", "Si2 | 1.71 -1.64 -1.64 | -0.02 0.01 0.01 | 0.04 0.00", "Si3 | -0.81 -1.76 0.85 | -0.04 0.00 -0.08 | 0.05 0.00", "Si4 | -0.81 0.85 -1.76 | -0.04 -0.08 0.00 | 0.05 0.00", "Si5 | 2.02 1.24 1.23 | 0.11 0.11 0.11 | 0.12 0.00", "Si6 | -2.12 -0.32 2.32 | 0.04 0.01 -0.04 | 0.00 0.00", "Si7 | -2.12 2.32 -0.32 | 0.05 -0.04 0.01 | 0.00 0.00", "Si8 | 0.57 2.55 2.55 | 0.02 0.03 0.03 | 0.04 0.00"]}, "curves_in_HSE06": {"columns": "x | Q in u½Å | the cell's energy in eV above its own minimum, of B_i(0) | of B_i(-1). Brackets mark a point that the curve leaves out, as one charge's electrons are changing their state there or before it, and a dash one that wasn't obtained.", "points": ["-3.82 | -8.31 | 2.229 | –", "-2.66 | -5.78 | 1.226 | –", "-1.52 | -3.32 | 0.547 | (1.129)", "-0.72 | -1.58 | 0.138 | (0.640)", "0.00 | 0.00 | 0.000 | 0.239", "0.25 | 0.54 | 0.017 | 0.138", "0.50 | 1.09 | 0.066 | 0.063", "0.75 | 1.63 | 0.147 | 0.016", "1.00 | 2.18 | 0.254 | 0.000", "1.75 | 3.81 | (0.392) | 0.148", "2.49 | 5.43 | – | 0.609", "3.24 | 7.06 | – | 1.399", "4.05 | 8.82 | – | 2.571"]}, "host_crystal": {"primitive_cell_Å": ["0.0000 2.7221 -2.7221", "-2.7221 -2.7221 0.0000", "0.0000 2.7221 2.7221"], "supercell_matrix": [[-3, -6, -3], [-3, 0, 3], [-3, 0, -3]], "nearest_image_Å": 16.3, "means_over_directions_in_HSE06": {"optical_permittivity": 11.22, "static_permittivity": 11.2}, "masses_of_one_band_and_valley_in_HSE06": {"electron": {"density_of_states": 0.32, "harmonic_mean": 0.26}, "hole": {"density_of_states": 0.57, "harmonic_mean": 0.22}}}, "notes_on_the_results": {"notes_with_values_in_HSE06_unless_they_name_another_method": ["B_i(0) is never the lowest charge (a negative U), by at least 0.09 eV: +1 and -1 are equal at 0.89 eV from the valence band's edge."]}, "run_times": ["HSE06 relaxation and search for lower electronic states in our DFT code, 3 runs (217 atoms): 33 to 37 s each on one H200.", "HSE06 in our DFT code: both charges' relaxations, the points of both curves, and the searches for lower electronic states (217 atoms): 240 s on one H200.", "HSE06 relaxation of the perfect supercell, and band edges in the primitive cell, in our DFT code (216 atoms): 23 s on one H200.", "HSE06 electron–phonon couplings with the band edges in our DFT code (217 atoms): 191 s on one H200.", "DD-r²SCAN in our DFT code: both charges' relaxations, the points of both curves, and the searches for lower electronic states (217 atoms): 326 s on one H200.", "DD-r²SCAN relaxation of the perfect supercell, and band edges in the primitive cell, in our DFT code (216 atoms): 19 s on one H200.", "HISS in our DFT code: both charges' relaxations, the points of both curves, and the searches for lower electronic states (217 atoms): 307 s on one H200.", "HISS relaxation of the perfect supercell, and band edges in the primitive cell, in our DFT code (216 atoms): 29 s on one H100.", "r²SCAN in our DFT code: both charges' relaxations, the points of both curves, and the searches for lower electronic states (217 atoms): 1,866 s on 32 vCPUs (AMD EPYC).", "r²SCAN relaxation of the perfect supercell, and band edges in the primitive cell, in our DFT code (216 atoms): 36 s on 32 vCPUs (AMD EPYC)."]}